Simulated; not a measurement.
{"formula": "TiO", "space_group": "P1", "property": "plasma frequency and Fermi velocity", "method": {"name": "r²SCAN+U (U = 1.4 eV on Ti)", "program": "The DFT code and BoltzTraP2 26.3.1", "known_error": "In our tests on 28 metals, its plasma frequencies missed the measured ones by 13% in the median and were mostly too high, most of all in the magnets Fe and FeSn, at 1.7 and 2.6 times the measured."}, "notes": ["BoltzTraP2 interpolated the bands from 1964 irreducible k-points. The sums over the Fermi surface are at 300 K, without spin–orbit coupling. The plasma frequency is Drude's, unscreened. All electrons are taken to have one mean free path λ, which isn't calculated. Correlations that make electrons heavier are left out.", "These figures depend on the U, and this method can leave a real Mott insulator metallic.", "These are the figures of the magnetic order that is given, and can change much with that order.", "The remaining notes are on the crystal's structure and ground state.", "r²SCAN+U can choose the wrong magnetic order, or give one to a crystal that really has none.", "A U can give moments to a compound with one d electron that really has none, as it does the metal SrVO₃, and VO₂, whose ions really pair."], "caution": "Some of these results are doubtful; see the notes after them.", "values": {"plasma_frequency_eV": 0.45, "rms_fermi_velocity_1e5_m_per_s": 1.53, "resistivity_times_mean_free_path_1e-16_ohm_m2": 383, "lowest_plasma_frequency_eV": 0.35, "highest_plasma_frequency_eV": 0.54, "resistivity_times_mean_free_path_along_best_axis_1e-16_ohm_m2": 293, "resistivity_times_mean_free_path_along_worst_axis_1e-16_ohm_m2": 581, "spin_polarisation_of_current_percent": 99}, "structure": {"cell": {"a": 4.998, "b": 5.416, "c": 5.777, "alpha": 74.74, "beta": 89.94, "gamma": 82.05}, "sites": [["Ti", "1a", 0, 0, 0], ["Ti", "1a", 0.0032, 0.9979, 0.5053], ["Ti", "1a", 0.1023, 0.466, 0.6346], ["Ti", "1a", 0.1008, 0.467, 0.1377], ["Ti", "1a", 0.5373, -0.0008, 0.7481], ["Ti", "1a", 0.5882, 0.4901, 0.3754], ["Ti", "1a", 0.5998, 0.4594, 0.894], ["O", "1a", 0.2036, 0.7292, 0.321], ["O", "1a", 0.2247, 0.7354, 0.8171], ["O", "1a", 0.3044, 0.2152, 0.9453], ["O", "1a", 0.3101, 0.2227, 0.4467], ["O", "1a", 0.7347, 0.7243, 0.5858], ["O", "1a", 0.7382, 0.7316, 0.0545], ["O", "1a", 0.8016, 0.2211, 0.2037]], "relaxed_in": "r²SCAN+U (U = 1.4 eV on Ti)", "starting_structure": "a calculated one from the Open Quantum Materials Database"}, "ground_state": {"method": "r²SCAN+U", "program": "dft", "energy_above_hull_meV_per_atom": 96, "magnetic_order": "ferrimagnetic"}, "notes_on_the_results": {"notes": ["The plasma frequency is 0.54 eV at 5° from b, 0.45 at 18° from the normal to the bc plane and 0.35 at 16° from the normal to the ab plane, with a root mean square of 0.45.", "The resistivity times λ is 293 × 10⁻¹⁶ Ω m² at 6° from b, 369 at 15° from a and 581 at 15° from the normal to the ab plane, with a harmonic mean of 383.", "The mean plasma frequency is 0.45 eV for the majority spin and 0.02 eV for the minority spin, which add in squares. In these sums the two spins have 0.04 and 0.00 states per eV and atom. With one relaxation time, the current's spin polarisation is 99%, in favour of the majority spin.", "In this method it has few carriers, whose number rests on a slight overlap of the bands, so these figures are only rough.", "The remaining notes are on the crystal's structure and ground state.", "Another structure of this formula, one from the Materials Project in space group P-62m, lies 83 meV per atom below the crystal.", "The lowest calculated mixture of competing phases rests on the fitted energy of Ti, with which that metal's compounds are usually off by 0.1 eV for each of its atoms, and seldom by over 0.3. Alloys and other metal-rich compounds of Ti are left out in r²SCAN+U, and one of them might lower the mixture.", "The crystal comes out as a metal with its U, which suits insulators: a U favours moments, and an order of charges or orbitals that would open a gap can be missed."]}, "run_times": {"this_property": ["r²SCAN+U single point with band energies, 6 runs (14 atoms, 768 k-points, spin-polarised): from 64 s to 3.2 min (both of those: bands at 320 k-points) on 16 vCPUs, summing to 13 min.", "BoltzTraP2, band interpolation and Boltzmann transport, 3 runs (14 atoms): from 2 s (7 bands, 246 irreducible k-points) to 14 s (8 bands, 1,964 irreducible k-points) on 4 vCPUs (AMD EPYC), summing to 19 s.", "Together these used 3.4 vCPU-hours."]}}